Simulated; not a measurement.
{"formula": "C14H12Ag2N8S2", "space_group": "Aea2", "property": "electric field gradients and quadrupole couplings", "method": {"name": "r²SCAN+rVV10", "program": "dft", "known_error": "In our tests on 74 crystals, 83 quadrupole couplings of various elements lay typically 10% from the measured ones, and within 25% four times in five, though small ones can be far off."}, "notes": ["The gradients are for atoms at rest. Vzz is the tensor's principal value of largest size. A coupling is the size of eQVzz/h, for the isotope's tabulated quadrupole moment Q (Stone, IAEA, INDC(NDS)-0833, 2021). A site's number counts its element's sites in the structure's order.", "Our tests had no ²H, and no ¹⁴N in a molecule. Where water or a CH₃, NH₃ or NH₄ group turns, a measured coupling is an average, and can be far smaller.", "The remaining notes are on the crystal's structure and ground state.", "r²SCAN+rVV10 puts Cu's and Ag's filled d levels too high, so such a compound's gap is typically 0.6 to 1.1 eV too narrow, and can close."], "caution": "Some of these results are doubtful; see the notes after them.", "values": {"sites": {"Ag": {"Vzz_1e21_V_per_m2": 6.36, "asymmetry": 0.75}, "C1": {"Vzz_1e21_V_per_m2": -2.99, "asymmetry": 0.08}, "C2": {"Vzz_1e21_V_per_m2": 3.05, "asymmetry": 0.6}, "C3": {"Vzz_1e21_V_per_m2": 3.14, "asymmetry": 0.84}, "C4": {"Vzz_1e21_V_per_m2": 2.9, "asymmetry": 0.16}, "C5": {"Vzz_1e21_V_per_m2": 1.07, "asymmetry": 0.67}, "C6": {"Vzz_1e21_V_per_m2": 3.14, "asymmetry": 0.65}, "C7": {"Vzz_1e21_V_per_m2": 2.67, "asymmetry": 0.45}, "N1": {"Vzz_1e21_V_per_m2": -9.23, "asymmetry": 0.28, "Vzz_axis": "at 46° to its shortest bond (to C)", "isotope": "14N", "quadrupole_coupling_size_MHz": 4.56, "highest_NQR_line_MHz": 3.74}, "N2": {"Vzz_1e21_V_per_m2": -4.2, "asymmetry": 0.12, "Vzz_axis": "towards a neighbouring C", "isotope": "14N", "quadrupole_coupling_size_MHz": 2.08, "highest_NQR_line_MHz": 1.62}, "N3": {"Vzz_1e21_V_per_m2": -10.5, "asymmetry": 0.43, "Vzz_axis": "at 57° to its shortest bond (to C)", "isotope": "14N", "quadrupole_coupling_size_MHz": 5.17, "highest_NQR_line_MHz": 4.44}, "N4": {"Vzz_1e21_V_per_m2": -8.32, "asymmetry": 0.46, "Vzz_axis": "at 58° to its shortest bond (to C)", "isotope": "14N", "quadrupole_coupling_size_MHz": 4.11, "highest_NQR_line_MHz": 3.56}, "H1": {"Vzz_1e21_V_per_m2": 2.77, "asymmetry": 0.07, "isotope": "2H", "quadrupole_coupling_size_MHz": 0.191, "highest_NQR_line_MHz": 0.147}, "H2": {"Vzz_1e21_V_per_m2": 2.75, "asymmetry": 0.08, "isotope": "2H", "quadrupole_coupling_size_MHz": 0.19, "highest_NQR_line_MHz": 0.146}, "H3": {"Vzz_1e21_V_per_m2": 2.77, "asymmetry": 0.03, "isotope": "2H", "quadrupole_coupling_size_MHz": 0.191, "highest_NQR_line_MHz": 0.145}, "H4": {"Vzz_1e21_V_per_m2": 2.78, "asymmetry": 0.05, "isotope": "2H", "quadrupole_coupling_size_MHz": 0.192, "highest_NQR_line_MHz": 0.146}, "H5": {"Vzz_1e21_V_per_m2": 2.76, "asymmetry": 0.02, "isotope": "2H", "quadrupole_coupling_size_MHz": 0.19, "highest_NQR_line_MHz": 0.144}, "H6": {"Vzz_1e21_V_per_m2": 2.81, "asymmetry": 0.03, "isotope": "2H", "quadrupole_coupling_size_MHz": 0.194, "highest_NQR_line_MHz": 0.147}, "S": {"Vzz_1e21_V_per_m2": 20.5, "asymmetry": 0.18, "isotope": "33S", "quadrupole_coupling_size_MHz": 34.4, "highest_NQR_line_MHz": 17.3}}}, "structure": {"cell": {"a": 12.312, "b": 21.128, "c": 6.595}, "sites": [["Ag", "8b", 0.2194, 0.2375, -0.0183], ["C", "8b", 0.0303, 0.2167, 0.3424], ["C", "8b", 0.0992, 0.4238, 0.6109], ["C", "8b", 0.1241, 0.3623, 0.553], ["C", "8b", 0.1347, 0.496, 0.1491], ["C", "8b", 0.1598, 0.059, 0.7381], ["C", "8b", 0.1953, 0.3853, 0.078], ["C", "8b", 0.2208, 0.4485, 0.1238], ["N", "8b", 0.0396, 0.4782, 0.0889], ["N", "8b", 0.0504, 0.2548, 0.8632], ["N", "8b", 0.1759, 0.4669, 0.6461], ["N", "8b", 0.2277, 0.3428, 0.5415], ["H", "8b", 0.0153, 0.4383, 0.631], ["H", "8b", 0.0614, 0.3282, 0.5173], ["H", "8b", 0.1096, 0.0952, 0.6666], ["H", "8b", 0.1115, 0.3696, 0.0712], ["H", "8b", 0.1421, 0.059, 0.9008], ["H", "8b", 0.2457, 0.0695, 0.7204], ["S", "8b", 0.1403, 0.1741, 0.3028]], "relaxed_in": "r²SCAN+rVV10", "starting_structure": "a measured one from the Crystallography Open Database"}, "ground_state": {"method": "r²SCAN+rVV10", "program": "dft", "energy_above_hull_meV_per_atom": 279, "magnetic_order": "none"}, "notes_on_the_results": {"notes": ["By Löwdin's projections, N1's p orbital along the axis of Vzz holds 1.54 electrons, and the two across it 1.11 each on average; N3's p orbital along the axis of Vzz holds 1.62 electrons, and the two across it 1.12 each on average; N4's p orbital along the axis of Vzz holds 1.59 electrons, and the two across it 1.15 each on average. These counts move charge from anions to cations, so they compare only between sites with like neighbours, and to about 0.03 electron. In our tests such counts followed large changes of a gradient, but not always those of about 10%.", "Where the asymmetry is near 1, Vzz's sign and axis say little.", "The remaining notes are on the crystal's structure and ground state.", "Its volume ends 8% smaller and its cell's c ends 6% shorter than in the measured structure from which it began."]}, "run_times": {"this_property": ["r²SCAN+rVV10 single point with electric field gradients (76 atoms, 48 k-points): 50 s on 16 vCPUs (AMD EPYC).", "r²SCAN+rVV10 single point (76 atoms, 48 k-points): 69 s on 16 vCPUs (AMD EPYC).", "Together these used 32 vCPU-minutes."]}}